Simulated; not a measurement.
{"fragment": "CH2NCH2", "formula": "C2H4N", "face": "η₂-CuAl(001)", "about": "Part of a network of reactions for the thermal atomic layer deposition of CuAl on itself. The slab was cut from the crystal at rev-vdW-DF2's lattice (a = 12.064, b = 4.085, c = 6.914 Å), and is 11.3 Å thick, with its lowest 70% of atoms held and Al and Cu outermost. That cell is monoclinic, with β = 124.9°. In rev-vdW-DF2 it had the lowest surface energy of 43 endings of 6 low-index faces that aren't polar, each in its smallest cell, at chemical potentials midway between those of the film's equilibria with its two neighbouring solids. In rev-vdW-DF2's tests of this slab with Cl, CO and an adatom, a finer k-mesh than the energies' moved an energy of adsorption by up to 0.02 eV (1.6%), a wider cell (where the site was the same) by 0.01 eV (1.1%), and more held layers by 0.05 eV (3.6%), where the percentages are of those energies' mean size. The film is taken to be this form of the crystal, though it may grow in another, or be amorphous.", "method": "Plane-wave PAW DFT. rev-vdW-DF2 made the structures and vibrations, from starts that learned potentials proposed, and r²SCAN+rVV10, optB88-vdW and RPBE are single points on those structures. optB88-vdW is close kin to rev-vdW-DF2, so their agreement shows little, and RPBE has no dispersion, so it binds large fragments too weakly. A star marks what is adsorbed. Each fragment is alone in its cell on a clean face, where a film that grows is crowded and rough. Energies are electronic, with no zero-point energy unless they say so. The slab is Al60Cu55, with its lowest 80 atoms held, in a cell of 1.23 nm² by 27.5 Å, with a dipole correction. Its k-mesh is 2×2 shifted for structures and 3×3 shifted for energies, which are extrapolated from a Gaussian smearing of 0.2 eV. Each energy had a search for lower electronic states. rev-vdW-DF2's also tested for a magnet, and the other methods have spin only where it found one. Free molecules and solids were relaxed in rev-vdW-DF2 too, in cells and meshes of their own, and each method has one cutoff for them and the slab. Atoms count as bonded within 1.22 times the sum of their covalent radii plus 0.1 Å, and hollows of different stacking aren't told apart. Wavenumbers are with the slab held still, so by the reduced mass the stretch of a bond to one of its atoms is too low, by up to about half where that atom is much the lighter.", "search": "The learned potential PET-MAD relaxed 112 starts, which were made by docking it at random sites. It then tried 64 changes to the lowest. Another learned potential relaxed 144 more starts. DFT relaxed 3 of the proposed structures.", "known_errors": ["Against 9 binding energies of H, O and small molecules on Ru, Rh and Ir, derived from measurements, the mean absolute error was 0.33 eV (29% of the mean size) in rev-vdW-DF2, 0.49 (43%) in r²SCAN+rVV10, 0.33 (29%) in optB88-vdW and 0.29 (25%) in RPBE. In rev-vdW-DF2, all of them were too strong. RPBE's error is mostly that of NH₃ and two alkanes, which it binds too weakly or not at all. In rev-vdW-DF2, 7 differences between them of over 0.2 eV (0.61 on average) were 25% off, and 100% had the right sign. So rev-vdW-DF2 missed our pass mark (0.2 eV and 25%, with differences under 50% off and 85% right in sign). Trends between faces are barely tested. No measured case had a halogen, a precursor or a large ligand, or was on Mo or a compound.", "A random 75 early fragments were searched again, about three times as hard and from another seed. In rev-vdW-DF2 that found a state over 0.1 eV lower (3% of a mean formation energy) in 6 of them, by at most 0.8 eV. The larger ones among them had had about 50 to 65 starts on PET-MAD, where later ones have 112."], "first_starts_that_became_something_else_on_PET-MAD": {"cyclo[CH2CH2N]*": 2}, "formation_energy_eV": {"reaction": "2 CH4(g) + NH3(g) → CH2NCH2* + 3.5 H2(g)", "rev-vdW-DF2": 1.47, "r²SCAN+rVV10": 1.9, "optB88-vdW": 1.29, "RPBE": 2.49, "range": "1.20 eV, 67% of their mean size (0.61 eV without RPBE)", "signs": "agree"}, "in_rev-vdW-DF2": {"bonded": "C to 1 Al (×2); N to 1 Al", "bonds_to_the_slab_Å": {"C1–Al(s)": [2.16], "N4–Al(s)": [1.94], "C5–Al(s)": [2.16]}, "own_bonds_Å": {"C1–H2": 1.1, "C1–H3": 1.1, "C1–N4": 1.41, "N4–C5": 1.41, "C5–H6": 1.1, "C5–H7": 1.1}, "bader_charge_e": -1.46, "bader_charges_e": {"C1": -0.11, "H2": 0.02, "H3": 0.02, "N4": -1.3, "C5": -0.11, "H6": 0.02, "H7": 0.02}, "work_function_eV": {"clean": 4.09, "with_it": 4.01}, "largest_move_of_a_slab_atom_Å": 0.41, "poses_and_their_eV_above_it_on_the_structures_mesh": [["C to 1 Al (×2); N to 1 Al", 0.0], ["C to 1 Al; N to 1 Al", 0.28]], "structure_Å": "C1 0.00 0.00 1.97; H2 1.08 0.17 2.10; H3 -0.42 -0.56 2.82; N4 -0.69 1.19 1.68; C5 -2.07 1.22 1.97; H6 -2.36 0.58 2.82; H7 -2.44 2.25 2.10; Al(s) 0.10 -1.26 0.22; Al(s) -0.08 2.22 0.16; Al(s) -3.22 0.70 0.22"}, "run_times": ["a search for a fragment's poses with the learned potential PET-MAD (122 atoms): 1,481 s on 16 vCPUs (Intel Xeon).", "relaxations with a learned potential, and not DFT (122 atoms): 20 s on one shared H100.", "rev-vdW-DF2 relaxation of a slab, 4 runs (115 to 122 atoms): 109 to 381 s each on 16 vCPUs (AMD EPYC, Intel Xeon).", "rev-vdW-DF2 single point on a slab, with a search for lower electronic states, 3 runs (115 to 122 atoms): 61 to 696 s each on 16 vCPUs (AMD EPYC, Intel Xeon).", "r²SCAN+rVV10 single point on a slab, with a search for lower electronic states, 2 runs (115 to 122 atoms): 171 to 250 s each on 16 vCPUs (AMD EPYC).", "optB88-vdW single point on a slab, with a search for lower electronic states, 2 runs (115 to 122 atoms): 92 to 266 s each on 16 vCPUs (AMD EPYC, Intel Xeon).", "RPBE single point on a slab, with a search for lower electronic states, 2 runs (115 to 122 atoms): 43 to 113 s each on 16 vCPUs (AMD EPYC, Intel Xeon).", "rev-vdW-DF2 force constants of an adsorbate by finite differences in the DFT code, 2 runs (122 atoms): 467 to 927 s each on 16 vCPUs (AMD EPYC, Intel Xeon)."]}